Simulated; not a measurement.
{"material": "Sn(100) on SnO(001) (litharge structure)", "family": "metal films on oxides and halides", "design": {"metal": "Sn(100)", "substrate": "SnO(001)"}, "interface": "Sn(100) on SnO(001) (litharge structure)", "metal_structure": "β-tin", "model": "A clean film on a clean face, at 0 K. It is strained to a common cell with at least six of its atoms to a layer, and never to a smaller one or a multiple of that, even where the two lattices match, so it usually meets the face at many different sites. The work of adhesion is the work to part them, or twice the metal's surface energy if that is less. The contact angle follows from it by the Young–Dupré equation.", "method": "r²SCAN+rVV10 with PAW, in the DFT code. The learned potential PET-MAD searched for the face's reconstruction and the film's placing, and DFT relaxed the lowest that it found, with the ceramic's lower half held and the film's outer layers rigid. There is no dipole correction. Each material's crystal, the ceramic's surface energy and the metal's were calculated once beforehand, and aren't among this design's timed runs. The crystals are from the DFT code, and a surface energy whose method isn't given above is from the DFT code.", "check_against_measurements": {"summary": "The work of adhesion was compared with published wetting, mostly read at second hand (Harding 1970, Ogino 1973, Li 1992, Gladkikh 2015, and others). Nearly all is of liquid drops, whose works were divided by 0.78, the median ratio of the liquids' measured tensions to the calculated surface energies. On 46 pairs, changes were 0.73 J/m² off, against 0.84 for predicting none, but changes of substrate alone were no better than predicting none, and Fe, Co and Ni on silica came out about 1 J/m² too low. So the least change is supported only for a change of metal. A single contact angle, fitted to all pairs, does better, at 0.60. Pairs that reacted in the laboratory were left out, though some are allowed here, such as Ti on MgO. The angle was not scored, and the height and the barrier are unchecked. Three pairs that were found later, on Y₂O₃ and BaTiO₃, were missed by 0.4 to 0.6 J/m², and leave those figures nearly as they are. Only 16 of the listed crystals were compared, so the rest are unchecked, as are films of Sb, Bi and compounds.", "properties": {"work of adhesion": {"bar": "missed, with an error in a change of 0.73 J/m² where at most 0.45 was allowed, and 73% of signs right where 80% were needed", "least_change_taken_as_resolved": "0.8 J/m²"}}, "failed": {"a work of adhesion's change between two substrates": "an error in a change of 0.68 J/m², against a bar of 0.45 and 0.60 for predicting no change"}}, "work_of_adhesion_J_per_m2": 0.36, "work_to_part_J_per_m2": 0.36, "work_to_part_before_sides_relax_J_per_m2": 0.39, "work_to_part_by_PET_MAD_J_per_m2": 0.13, "given_back_as_sides_relax_J_per_m2": {"film": 0.02, "ceramic": 0.01}, "contact_angle_degrees": 113, "metal_surface_energy_J_per_m2": 0.59, "ceramic_surface_energy_mean_of_both_faces_J_per_m2": 0.26, "first_layer_above_highest_ceramic_atom_angstrom": 3.25, "first_layer_to_nearest_ceramic_atom": {"Sn–Sn": {"least_angstrom": 3.29, "mean_angstrom": 3.61, "film_atoms": 14, "film_atoms_near_the_least": 9, "near_means_within_angstrom": 0.35}, "Sn–O": {"least_angstrom": 4.21, "mean_angstrom": 4.55, "film_atoms": 14, "film_atoms_near_the_least": 6, "near_means_within_angstrom": 0.35}}, "in_the_top_angstrom_of_a_cell_of_the_bare_face": "1 Sn", "area_angstrom2": 129.5, "film_principal_strains": [0.0237, -0.0239], "angle_as_laid_between_film_shortest_in_plane_bond_and_face_shortest_repeat_degrees": 18.4, "k_mesh": [3, 2, 1], "electron_barrier_with_HSE06_edges_eV": null, "ceramic_HSE06_gap_on_its_mesh_eV": 0.25, "barrier_range_over_the_middle_atoms_eV": null, "barrier_definition": "The bulk's HSE06 conduction edge, lined up on the electrostatic potential at the slab's middle atoms, less the slab's r²SCAN+rVV10 Fermi level. The range is the span of those atoms' line-ups. That span is between single sites of a thin, relaxed slab, and isn't the mean's error. In 173 test designs the innermost atoms alone moved the mean by at most about 0.25 eV.", "crystals": ["SnO is indexed in P4/nmm, with a = 3.793 Å, c = 4.761 Å, as DFT relaxed it. It started from the Crystallography Open Database's entry 1100021, which PET-MAD relaxed first."], "structure_relaxed_by_PET_MAD": {"cell_angstrom": [[-11.379, 0.0, 0.0], [-3.793, -11.379, 0.0], [0.0, 0.0, 30.605]], "elements": ["Sn", "Sn", "Sn", "Sn", "Sn", "Sn", "Sn", "Sn", "Sn", "O", "O", "O", "O", "O", "O", "O", "O", "O", "O", "O", "O", "O", "O", "O", "O", "O", "O", "Sn", "Sn", "Sn", "Sn", "Sn", "Sn", "Sn", "Sn", "Sn", "Sn", "Sn", "Sn", "Sn", "Sn", "Sn", "Sn", "Sn", "Sn", "O", "O", "O", "O", "O", "O", "O", "O", "O", "O", "O", "O", "O", "O", "O", "O", "O", "O", "Sn", "Sn", "Sn", "Sn", "Sn", "Sn", "Sn", "Sn", "Sn", "Sn", "Sn", "Sn", "Sn", "Sn", "Sn", "Sn", "Sn", "Sn", "Sn", "Sn", "Sn", "Sn", "Sn", "Sn", "Sn", "Sn", "Sn", "Sn", "Sn", "Sn", "Sn", "Sn", "Sn", "Sn", "Sn", "Sn", "Sn", "Sn", "Sn", "Sn", "Sn", "Sn", "Sn", "Sn", "Sn", "Sn", "Sn", "Sn", "Sn", "Sn", "Sn", "Sn", "Sn", "Sn", "Sn", "Sn", "Sn", "Sn", "Sn", "Sn", "Sn", "Sn", "Sn", "Sn", "Sn"], "positions_angstrom": [[-11.379, -5.69, 5.5], [-11.379, -1.897, 5.5], [-7.586, -5.69, 5.5], [-7.586, -1.897, 5.5], [-11.379, -9.482, 5.5], [-3.793, -5.69, 5.5], [-3.793, -1.897, 5.5], [-7.586, -9.482, 5.5], [-3.793, -9.482, 5.5], [-11.379, -7.586, 6.658], [-11.379, -3.793, 6.658], [-7.586, -7.586, 6.658], [-7.586, -3.793, 6.658], [-7.586, -0.0, 6.658], [-3.793, -7.586, 6.658], [-3.793, -3.793, 6.658], [-3.793, -0.0, 6.658], [-0.0, -0.0, 6.658], [-9.482, -5.69, 6.658], [-9.482, -1.897, 6.658], [-5.689, -5.69, 6.658], [-5.689, -1.897, 6.658], [-9.482, -9.482, 6.658], [-1.896, -5.69, 6.658], [-1.896, -1.897, 6.658], [-5.689, -9.482, 6.658], [-13.275, -9.482, 6.658], [-9.482, -7.586, 7.811], [-9.482, -3.793, 7.811], [-5.689, -7.586, 7.811], [-5.689, -3.793, 7.811], [-5.689, 0.0, 7.811], [-13.275, -7.586, 7.811], [-1.896, -3.793, 7.811], [-1.896, 0.0, 7.811], [-9.482, 0.0, 7.811], [-11.387, -5.712, 10.67], [-11.366, -1.89, 10.655], [-7.584, -5.711, 10.658], [-7.566, -1.892, 10.676], [-11.375, -9.493, 10.691], [-3.78, -5.712, 10.695], [-3.814, -1.891, 10.691], [-7.596, -9.476, 10.675], [-3.778, -9.505, 10.676], [-11.405, -7.583, 11.846], [-11.398, -3.785, 11.845], [-7.57, -7.574, 11.845], [-7.562, -3.816, 11.844], [-7.558, -0.016, 11.851], [-3.783, -7.594, 11.83], [-3.795, -3.801, 11.925], [-3.8, -0.006, 11.823], [-0.012, -0.029, 11.84], [-9.491, -5.682, 11.79], [-9.469, -1.922, 11.795], [-5.67, -5.688, 11.859], [-5.684, -1.937, 11.899], [-9.479, -9.465, 11.86], [-1.902, -5.662, 11.893], [-1.916, -1.92, 11.842], [-5.688, -9.49, 11.842], [-13.277, -9.515, 11.861], [-9.489, -7.568, 13.008], [-9.478, -3.802, 12.987], [-5.683, -7.611, 13.0], [-5.712, -3.824, 12.952], [-5.679, 0.016, 13.032], [-13.278, -7.62, 13.029], [-1.878, -3.778, 12.918], [-1.9, 0.002, 12.997], [-9.471, -0.035, 13.01], [-13.59, -9.929, 16.465], [-10.409, -4.999, 16.459], [-10.856, -11.524, 16.542], [-7.641, -6.61, 16.475], [-8.02, -13.234, 16.526], [-16.248, -8.281, 16.386], [-16.797, -14.859, 15.894], [-15.202, -12.383, 16.479], [-11.968, -7.479, 16.516], [-12.437, -13.994, 16.439], [-9.244, -9.074, 16.464], [-9.808, -15.516, 15.994], [-17.955, -10.693, 16.416], [-14.765, -5.758, 16.526], [-16.79, -11.392, 19.209], [-13.533, -6.496, 19.225], [-14.084, -13.016, 19.242], [-10.796, -8.137, 19.258], [-11.377, -14.625, 19.225], [-8.098, -9.761, 19.219], [-4.922, -4.835, 19.191], [-14.735, -9.224, 19.213], [-15.25, -15.736, 19.23], [-12.04, -10.843, 19.263], [-8.74, -5.973, 19.245], [-9.292, -12.491, 19.227], [-6.032, -7.598, 19.195], [-17.911, -14.153, 19.186], [-13.936, -9.695, 22.171], [-10.685, -4.818, 22.171], [-11.227, -11.32, 22.171], [-7.976, -6.444, 22.171], [-8.518, -12.946, 22.171], [-16.645, -8.069, 22.171], [-17.187, -14.571, 22.171], [-14.884, -12.54, 22.171], [-11.633, -7.663, 22.171], [-12.175, -14.165, 22.171], [-8.924, -9.288, 22.171], [-9.466, -15.79, 22.171], [-17.593, -10.914, 22.171], [-14.342, -6.038, 22.171], [-16.916, -11.32, 25.104], [-13.665, -6.444, 25.104], [-14.207, -12.946, 25.104], [-10.956, -8.069, 25.104], [-11.498, -14.571, 25.104], [-8.247, -9.695, 25.104], [-4.996, -4.818, 25.104], [-14.613, -9.289, 25.104], [-15.155, -15.791, 25.104], [-11.904, -10.914, 25.104], [-8.653, -6.038, 25.104], [-9.195, -12.54, 25.104], [-5.944, -7.663, 25.104], [-17.864, -14.165, 25.104]]}, "structure_relaxed_by_DFT": {"cell_angstrom": [[-11.379, 0.0, 0.0], [-3.793, -11.379, 0.0], [0.0, 0.0, 30.605]], "elements": ["Sn", "Sn", "Sn", "Sn", "Sn", "Sn", "Sn", "Sn", "Sn", "O", "O", "O", "O", "O", "O", "O", "O", "O", "O", "O", "O", "O", "O", "O", "O", "O", "O", "Sn", "Sn", "Sn", "Sn", "Sn", "Sn", "Sn", "Sn", "Sn", "Sn", "Sn", "Sn", "Sn", "Sn", "Sn", "Sn", "Sn", "Sn", "O", "O", "O", "O", "O", "O", "O", "O", "O", "O", "O", "O", "O", "O", "O", "O", "O", "O", "Sn", "Sn", "Sn", "Sn", "Sn", "Sn", "Sn", "Sn", "Sn", "Sn", "Sn", "Sn", "Sn", "Sn", "Sn", "Sn", "Sn", "Sn", "Sn", "Sn", "Sn", "Sn", "Sn", "Sn", "Sn", "Sn", "Sn", "Sn", "Sn", "Sn", "Sn", "Sn", "Sn", "Sn", "Sn", "Sn", "Sn", "Sn", "Sn", "Sn", "Sn", "Sn", "Sn", "Sn", "Sn", "Sn", "Sn", "Sn", "Sn", "Sn", "Sn", "Sn", "Sn", "Sn", "Sn", "Sn", "Sn", "Sn", "Sn", "Sn", "Sn", "Sn", "Sn", "Sn", "Sn"], "positions_angstrom": [[-11.379, -5.69, 5.5], [-11.379, -1.897, 5.5], [-7.586, -5.69, 5.5], [-7.586, -1.897, 5.5], [-11.379, -9.482, 5.5], [-3.793, -5.69, 5.5], [-3.793, -1.897, 5.5], [-7.586, -9.482, 5.5], [-3.793, -9.482, 5.5], [-11.379, -7.586, 6.658], [-11.379, -3.793, 6.658], [-7.586, -7.586, 6.658], [-7.586, -3.793, 6.658], [-7.586, -0.0, 6.658], [-3.793, -7.586, 6.658], [-3.793, -3.793, 6.658], [-3.793, -0.0, 6.658], [-0.0, -0.0, 6.658], [-9.482, -5.69, 6.658], [-9.482, -1.897, 6.658], [-5.689, -5.69, 6.658], [-5.689, -1.897, 6.658], [-9.482, -9.482, 6.658], [-1.896, -5.69, 6.658], [-1.896, -1.897, 6.658], [-5.689, -9.482, 6.658], [-13.275, -9.482, 6.658], [-9.482, -7.586, 7.811], [-9.482, -3.793, 7.811], [-5.689, -7.586, 7.811], [-5.689, -3.793, 7.811], [-5.689, 0.0, 7.811], [-13.275, -7.586, 7.811], [-1.896, -3.793, 7.811], [-1.896, 0.0, 7.811], [-9.482, 0.0, 7.811], [-11.396, -5.7, 10.269], [-11.368, -1.875, 10.3], [-7.586, -5.686, 10.274], [-7.582, -1.909, 10.278], [-11.354, -9.477, 10.276], [-3.77, -5.701, 10.289], [-3.789, -1.892, 10.276], [-7.6, -9.468, 10.303], [-3.784, -9.504, 10.294], [-11.384, -7.583, 11.426], [-11.407, -3.782, 11.406], [-7.566, -7.561, 11.438], [-7.58, -3.814, 11.457], [-7.545, -0.011, 11.39], [-3.8, -7.61, 11.424], [-3.763, -3.788, 11.444], [-3.807, -0.005, 11.436], [0.003, 0.009, 11.499], [-9.497, -5.676, 11.373], [-9.471, -1.902, 11.446], [-5.659, -5.681, 11.433], [-5.682, -1.935, 11.415], [-9.476, -9.46, 11.47], [-1.898, -5.7, 11.471], [-1.899, -1.867, 11.447], [-5.704, -9.494, 11.462], [-13.256, -9.502, 11.396], [-9.49, -7.548, 12.611], [-9.502, -3.81, 12.59], [-5.684, -7.581, 12.586], [-5.676, -3.799, 12.556], [-5.688, -0.01, 12.6], [-13.27, -7.617, 12.596], [-1.884, -3.782, 12.584], [-1.91, 0.002, 12.586], [-9.433, -0.006, 12.611], [-13.644, -9.926, 15.995], [-10.36, -5.029, 15.982], [-10.908, -11.543, 16.096], [-7.727, -6.688, 15.988], [-8.199, -13.208, 16.017], [-16.283, -8.314, 15.96], [-16.837, -14.777, 15.931], [-14.807, -12.629, 15.57], [-11.633, -7.734, 15.755], [-12.126, -14.203, 15.734], [-8.906, -9.379, 15.639], [-9.488, -15.878, 15.768], [-17.653, -10.95, 15.851], [-14.286, -6.094, 15.731], [-16.938, -11.324, 18.77], [-13.726, -6.414, 18.642], [-14.301, -12.933, 18.519], [-11.015, -8.05, 18.671], [-11.517, -14.547, 18.628], [-8.283, -9.672, 18.563], [-5.044, -4.806, 18.746], [-14.799, -9.203, 18.704], [-15.326, -15.729, 18.699], [-12.12, -10.835, 18.748], [-8.823, -5.952, 18.693], [-9.347, -12.46, 18.746], [-6.113, -7.594, 18.707], [-18.034, -14.101, 18.697], [-13.985, -9.69, 21.624], [-10.734, -4.814, 21.624], [-11.276, -11.316, 21.624], [-8.025, -6.439, 21.624], [-8.566, -12.941, 21.624], [-16.694, -8.065, 21.624], [-17.236, -14.567, 21.624], [-14.933, -12.535, 21.624], [-11.682, -7.658, 21.624], [-12.224, -14.16, 21.624], [-8.973, -9.284, 21.624], [-9.515, -15.786, 21.624], [-17.642, -10.909, 21.624], [-14.391, -6.033, 21.624], [-16.965, -11.316, 24.557], [-13.714, -6.439, 24.557], [-14.256, -12.941, 24.557], [-11.005, -8.065, 24.557], [-11.546, -14.567, 24.557], [-8.296, -9.69, 24.557], [-5.044, -4.814, 24.557], [-14.662, -9.284, 24.557], [-15.204, -15.786, 24.557], [-11.953, -10.91, 24.557], [-8.702, -6.033, 24.557], [-9.244, -12.535, 24.557], [-5.993, -7.658, 24.557], [-17.913, -14.16, 24.557]]}, "notes_on_the_results": {"why_null": "Values of electron_barrier_with_HSE06_edges_eV and barrier_range_over_the_middle_atoms_eV that aren't known to be sound are left out."}, "run_times": ["search of a film's placings with PET-MAD (128 atoms): 68 s on 16 vCPUs (Intel Xeon).", "r²SCAN+rVV10 relaxation of a slab, 5 runs (56 to 128 atoms): 55 to 930 s each on 16 vCPUs (AMD EPYC, Intel Xeon).", "r²SCAN+rVV10 relaxation of a joined cell (128 atoms): 439 s on 16 vCPUs (AMD EPYC).", "r²SCAN+rVV10 relaxation of a bare slab, 2 runs (72 atoms): 61 to 150 s each on 16 vCPUs (AMD EPYC, Intel Xeon).", "r²SCAN+rVV10 relaxation of a bare film in the DFT code, 2 runs (56 atoms): 223 to 394 s each on 16 vCPUs (AMD EPYC, Intel Xeon).", "r²SCAN+rVV10 single point of a crystal (4 atoms): 4 s on 16 vCPUs (AMD EPYC).", "HSE06 single point of a crystal (4 atoms): 26 s on 16 vCPUs (Intel Xeon).", "r²SCAN+rVV10 single point of a joined cell (128 atoms): 145 s on 16 vCPUs (Intel Xeon)."]}